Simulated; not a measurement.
{"series": "recombinative desorption, as the face changes (reaction: CH₃* + H* → CH₄(g); crystal: GaN; cover of the other sites: none; at two bonded surface atoms (Ga–CH₃ and N–H))", "what_changes": "the face", "about": "These values are gathered from the members' own records, and the series may have further members that aren't given here. A pair of members is compared in the methods that have both. The methods disagree on it if two put it in opposite orders, each by more than any stated margin, and it's otherwise too close to tell if one is within that margin. Signs are counted likewise. A percentage is null where the mean size is within the margin. Agreement between methods doesn't show that they're right.", "quantities": [{"quantity": "the barrier from the lowest earlier minimum on the surface to the saddle, in eV", "methods_and_checks": ["Plane-wave PAW DFT on slabs in the DFT code, with no zero-point terms. A learned potential proposed the structures, r²SCAN+rVV10 converged them, and any other method is a single point on those. This sort of step missed our check against measurements. Against 6 measured barriers to the desorption of H₂ from Si, Ge and diamond, and of HCl and HBr from Ge, with zero-point terms added and the lowest of our mechanisms for each, r²SCAN+rVV10 was off by 0.33 eV on average (15% of their mean size), and too high in 4. On the same structures the error was 0.34 eV (15%) in HSE06-D3(BJ), 0.43 eV (19%) in rev-vdW-DF2, 0.49 eV (21%) in RPBE. Of 8 differences over 0.3 eV between those cases, r²SCAN+rVV10 had the right sign in 8, and was off by 0.63 eV (39%) on average. Most of the references rest on desorption peaks with an assumed prefactor, and are uncertain by about 15%. The largest misses, on diamond, are each for one mechanism. RPBE has no dispersion term, so can put a state that dispersion binds, as it does a large adsorbed molecule, far too high. The methods' agreement is therefore also counted without it."], "members": [{"member": "(10-10)", "r²SCAN+rVV10": 2.39, "HSE06-D3(BJ)": 2.45, "rev-vdW-DF2": 2.33, "RPBE": 2.36, "ωB97M-V": 2.61}, {"member": "(11-20)", "r²SCAN+rVV10": 2.07, "HSE06-D3(BJ)": 2.13, "rev-vdW-DF2": 2.03, "RPBE": 2.04, "ωB97M-V": 2.28}], "agreement": {"margin": 0.03, "all methods but RPBE": {"on_each_member's_sign": {"agree": 2, "disagree": 0}, "on_each_pair's_order": {"agree": 1, "disagree": 0}}, "all methods": {"on_each_member's_sign": {"agree": 2, "disagree": 0}, "on_each_pair's_order": {"agree": 1, "disagree": 0}}, "HSE06-D3(BJ) against r²SCAN+rVV10": {"on_each_member's_sign": {"agree": 2, "disagree": 0}, "on_each_pair's_order": {"agree": 1, "disagree": 0}, "mean_difference": 0.06, "mean_absolute_difference_as_percent_of_the_mean_size": 2.7, "mean_absolute_difference_in_changes_between_members_as_percent_of_their_mean_size": 0.0}, "rev-vdW-DF2 against r²SCAN+rVV10": {"on_each_member's_sign": {"agree": 2, "disagree": 0}, "on_each_pair's_order": {"agree": 1, "disagree": 0}, "mean_difference": -0.05, "mean_absolute_difference_as_percent_of_the_mean_size": 2.2, "mean_absolute_difference_in_changes_between_members_as_percent_of_their_mean_size": 6.2}, "ωB97M-V against r²SCAN+rVV10": {"on_each_member's_sign": {"agree": 2, "disagree": 0}, "on_each_pair's_order": {"agree": 1, "disagree": 0}, "mean_difference": 0.215, "mean_absolute_difference_as_percent_of_the_mean_size": 9.6, "mean_absolute_difference_in_changes_between_members_as_percent_of_their_mean_size": 3.1}, "RPBE against r²SCAN+rVV10": {"on_each_member's_sign": {"agree": 2, "disagree": 0}, "on_each_pair's_order": {"agree": 1, "disagree": 0}, "mean_difference": -0.03, "mean_absolute_difference_as_percent_of_the_mean_size": 1.3, "mean_absolute_difference_in_changes_between_members_as_percent_of_their_mean_size": 0.0}}}, {"quantity": "the largest rise on the whole way from the reactants to the products, any desorption included, in eV", "methods_and_checks": ["Plane-wave PAW DFT on slabs in the DFT code, with no zero-point terms. A learned potential proposed the structures, r²SCAN+rVV10 converged them, and any other method is a single point on those. This sort of step missed our check against measurements. Against 6 measured barriers to the desorption of H₂ from Si, Ge and diamond, and of HCl and HBr from Ge, with zero-point terms added and the lowest of our mechanisms for each, r²SCAN+rVV10 was off by 0.33 eV on average (15% of their mean size), and too high in 4. On the same structures the error was 0.34 eV (15%) in HSE06-D3(BJ), 0.43 eV (19%) in rev-vdW-DF2, 0.49 eV (21%) in RPBE. Of 8 differences over 0.3 eV between those cases, r²SCAN+rVV10 had the right sign in 8, and was off by 0.63 eV (39%) on average. Most of the references rest on desorption peaks with an assumed prefactor, and are uncertain by about 15%. The largest misses, on diamond, are each for one mechanism. RPBE has no dispersion term, so can put a state that dispersion binds, as it does a large adsorbed molecule, far too high. The methods' agreement is therefore also counted without it."], "members": [{"member": "(10-10)", "r²SCAN+rVV10": 2.39, "HSE06-D3(BJ)": 2.45, "rev-vdW-DF2": 2.33, "RPBE": 2.36, "ωB97M-V": 2.61}, {"member": "(11-20)", "r²SCAN+rVV10": 2.07, "HSE06-D3(BJ)": 2.13, "rev-vdW-DF2": 2.03, "RPBE": 2.04, "ωB97M-V": 2.28}], "agreement": {"margin": 0.03, "all methods but RPBE": {"on_each_member's_sign": {"agree": 2, "disagree": 0}, "on_each_pair's_order": {"agree": 1, "disagree": 0}}, "all methods": {"on_each_member's_sign": {"agree": 2, "disagree": 0}, "on_each_pair's_order": {"agree": 1, "disagree": 0}}, "HSE06-D3(BJ) against r²SCAN+rVV10": {"on_each_member's_sign": {"agree": 2, "disagree": 0}, "on_each_pair's_order": {"agree": 1, "disagree": 0}, "mean_difference": 0.06, "mean_absolute_difference_as_percent_of_the_mean_size": 2.7, "mean_absolute_difference_in_changes_between_members_as_percent_of_their_mean_size": 0.0}, "rev-vdW-DF2 against r²SCAN+rVV10": {"on_each_member's_sign": {"agree": 2, "disagree": 0}, "on_each_pair's_order": {"agree": 1, "disagree": 0}, "mean_difference": -0.05, "mean_absolute_difference_as_percent_of_the_mean_size": 2.2, "mean_absolute_difference_in_changes_between_members_as_percent_of_their_mean_size": 6.2}, "ωB97M-V against r²SCAN+rVV10": {"on_each_member's_sign": {"agree": 2, "disagree": 0}, "on_each_pair's_order": {"agree": 1, "disagree": 0}, "mean_difference": 0.215, "mean_absolute_difference_as_percent_of_the_mean_size": 9.6, "mean_absolute_difference_in_changes_between_members_as_percent_of_their_mean_size": 3.1}, "RPBE against r²SCAN+rVV10": {"on_each_member's_sign": {"agree": 2, "disagree": 0}, "on_each_pair's_order": {"agree": 1, "disagree": 0}, "mean_difference": -0.03, "mean_absolute_difference_as_percent_of_the_mean_size": 1.3, "mean_absolute_difference_in_changes_between_members_as_percent_of_their_mean_size": 0.0}}}, {"quantity": "the reaction energy, in eV", "methods_and_checks": ["Plane-wave PAW DFT on slabs in the DFT code, with no zero-point terms. A learned potential proposed the structures, r²SCAN+rVV10 converged them, and any other method is a single point on those. This sort of step missed our check against measurements. Against 6 measured barriers to the desorption of H₂ from Si, Ge and diamond, and of HCl and HBr from Ge, with zero-point terms added and the lowest of our mechanisms for each, r²SCAN+rVV10 was off by 0.33 eV on average (15% of their mean size), and too high in 4. On the same structures the error was 0.34 eV (15%) in HSE06-D3(BJ), 0.43 eV (19%) in rev-vdW-DF2, 0.49 eV (21%) in RPBE. Of 8 differences over 0.3 eV between those cases, r²SCAN+rVV10 had the right sign in 8, and was off by 0.63 eV (39%) on average. Most of the references rest on desorption peaks with an assumed prefactor, and are uncertain by about 15%. The largest misses, on diamond, are each for one mechanism. RPBE has no dispersion term, so can put a state that dispersion binds, as it does a large adsorbed molecule, far too high. The methods' agreement is therefore also counted without it."], "members": [{"member": "(10-10)", "r²SCAN+rVV10": 1.66, "HSE06-D3(BJ)": 1.75, "rev-vdW-DF2": 1.5, "RPBE": 1.11, "ωB97M-V": 1.75}, {"member": "(11-20)", "r²SCAN+rVV10": 0.92, "HSE06-D3(BJ)": 0.99, "rev-vdW-DF2": 0.79, "RPBE": 0.35, "ωB97M-V": 0.99}], "agreement": {"margin": 0.03, "all methods but RPBE": {"on_each_member's_sign": {"agree": 2, "disagree": 0}, "on_each_pair's_order": {"agree": 1, "disagree": 0}}, "all methods": {"on_each_member's_sign": {"agree": 2, "disagree": 0}, "on_each_pair's_order": {"agree": 1, "disagree": 0}}, "HSE06-D3(BJ) against r²SCAN+rVV10": {"on_each_member's_sign": {"agree": 2, "disagree": 0}, "on_each_pair's_order": {"agree": 1, "disagree": 0}, "mean_difference": 0.08, "mean_absolute_difference_as_percent_of_the_mean_size": 6.2, "mean_absolute_difference_in_changes_between_members_as_percent_of_their_mean_size": 2.7}, "rev-vdW-DF2 against r²SCAN+rVV10": {"on_each_member's_sign": {"agree": 2, "disagree": 0}, "on_each_pair's_order": {"agree": 1, "disagree": 0}, "mean_difference": -0.145, "mean_absolute_difference_as_percent_of_the_mean_size": 11.2, "mean_absolute_difference_in_changes_between_members_as_percent_of_their_mean_size": 4.1}, "ωB97M-V against r²SCAN+rVV10": {"on_each_member's_sign": {"agree": 2, "disagree": 0}, "on_each_pair's_order": {"agree": 1, "disagree": 0}, "mean_difference": 0.08, "mean_absolute_difference_as_percent_of_the_mean_size": 6.2, "mean_absolute_difference_in_changes_between_members_as_percent_of_their_mean_size": 2.7}, "RPBE against r²SCAN+rVV10": {"on_each_member's_sign": {"agree": 2, "disagree": 0}, "on_each_pair's_order": {"agree": 1, "disagree": 0}, "mean_difference": -0.56, "mean_absolute_difference_as_percent_of_the_mean_size": 43.4, "mean_absolute_difference_in_changes_between_members_as_percent_of_their_mean_size": 2.7}}}]}